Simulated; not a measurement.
{"formula": "PtRuO4", "space_group": "Cmmm", "property": "plasma frequency and Fermi velocity", "method": {"name": "r²SCAN", "program": "The DFT code and BoltzTraP2 26.3.1", "known_error": "In our tests on 28 metals, its plasma frequencies missed the measured ones by 13% in the median and were mostly too high, most of all in the magnets Fe and FeSn, at 1.7 and 2.6 times the measured."}, "notes": ["BoltzTraP2 interpolated the bands from 1166 irreducible k-points. The sums over the Fermi surface are at 300 K, without spin–orbit coupling. The plasma frequency is Drude's, unscreened. All electrons are taken to have one mean free path λ, which isn't calculated. Correlations that make electrons heavier are left out.", "These are the figures of the magnetic order that is given, and can change much with that order.", "The remaining notes are on the crystal's structure and ground state.", "The ground state's two gaps alone don't show whether spin–orbit coupling has inverted the bands.", "Without a U, r²SCAN can turn an insulating oxide or halide with moments into a metal.", "The magnetic orders were compared without spin–orbit coupling, which is strong on Ru, and can change which is lowest.", "r²SCAN can give a metal moments that are too large, or that the real one lacks, and can choose the wrong order."], "caution": "Some of these results are doubtful; see the notes after them.", "values": {"plasma_frequency_eV": 0.34, "rms_fermi_velocity_1e5_m_per_s": 1.15, "resistivity_times_mean_free_path_1e-16_ohm_m2": 527, "lowest_plasma_frequency_eV": 0.3, "highest_plasma_frequency_eV": 0.36, "resistivity_times_mean_free_path_along_best_axis_1e-16_ohm_m2": 464, "resistivity_times_mean_free_path_along_worst_axis_1e-16_ohm_m2": 638}, "structure": {"cell": {"a": 6.388, "b": 6.422, "c": 3.136}, "sites": [["Pt", "2a", 0, 0, 0], ["Ru", "2c", 0.5, 0, 0.5], ["O", "4g", 0.3114, 0, 0], ["O", "4j", 0, 0.1944, 0.5]], "relaxed_in": "r²SCAN", "starting_structure": "a calculated one from the Open Quantum Materials Database"}, "ground_state": {"method": "r²SCAN", "program": "dft", "energy_above_hull_meV_per_atom": 7, "magnetic_order": "antiferromagnetic"}, "notes_on_the_results": {"notes": ["The plasma frequency is 0.36 eV along a, 0.35 along c and 0.30 along b, with a root mean square of 0.34. On their own k-mesh, these sums have 0.036 states per eV and atom at the Fermi level.", "The resistivity times λ is 464 × 10⁻¹⁶ Ω m² along a, 506 along c and 638 along b, with a harmonic mean of 527.", "In this method it has few carriers, whose number rests on a slight overlap of the bands, so these figures are only rough.", "The remaining notes are on the crystal's structure and ground state.", "The crystal's relaxation began in space group P2/m with 6 atoms in the primitive cell, and ended within 0.03 Å of the higher symmetry of space group Cmmm.", "The crystal lies 7 meV per atom above another structure of this formula, one from Alexandria in space group I4_1md."]}, "run_times": {"this_property": ["r²SCAN single point with band energies, 6 runs (12 atoms, 9×9×9 k-mesh, spin-polarised): from 17 s (bands at 163 k-points) to 39 s (bands at 583 k-points) on 16 vCPUs, summing to 2.7 min.", "BoltzTraP2, band interpolation and Boltzmann transport, 3 runs (12 atoms, 8 bands): from 3 s (163 irreducible k-points) to 7 s (1,166 irreducible k-points) on 4 vCPUs (AMD EPYC), summing to 14 s.", "Together these used 45 vCPU-minutes."]}}